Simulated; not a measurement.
{"series": "CH3N(CH3)CH2C(CH3)O* → CH3CCH2N(CH3)CH3* + O*, on the clean faces of conductors", "what_changes": "the face", "about": "These values are gathered from the members' own records, and the series may have further members that aren't given here. A pair of members is compared in the methods that have both. The methods disagree on it if two put it in opposite orders, each by more than any stated margin, and it's otherwise too close to tell if one is within that margin. Signs are counted likewise. A percentage is null where the mean size is within the margin. Agreement between methods doesn't show that they're right.", "quantities": [{"quantity": "the reaction's energy, in eV", "methods_and_checks": ["Plane-wave PAW DFT. rev-vdW-DF2 made the structures and vibrations, from starts that learned potentials proposed, and r²SCAN+rVV10, optB88-vdW and RPBE are single points on those structures. optB88-vdW is close kin to rev-vdW-DF2, so their agreement shows little, and RPBE has no dispersion, so it binds large fragments too weakly. A star marks what is adsorbed. Each fragment is alone in its cell on a clean face, where a film that grows is crowded and rough. Energies are electronic, with no zero-point energy unless they say so. Against 9 binding energies of H, O and small molecules on Ru, Rh and Ir, derived from measurements, the mean absolute error was 0.33 eV (29% of the mean size) in rev-vdW-DF2, 0.49 (43%) in r²SCAN+rVV10, 0.33 (29%) in optB88-vdW and 0.29 (25%) in RPBE. In rev-vdW-DF2, all of them were too strong. RPBE's error is mostly that of NH₃ and two alkanes, which it binds too weakly or not at all. In rev-vdW-DF2, 7 differences between them of over 0.2 eV (0.61 on average) were 25% off, and 100% had the right sign. So rev-vdW-DF2 missed our pass mark (0.2 eV and 25%, with differences under 50% off and 85% right in sign). Trends between faces are barely tested. No measured case had a halogen, a precursor or a large ligand, or was on Mo or a compound."], "members": [{"member": "NiAl(100)", "rev-vdW-DF2": -1.04, "r²SCAN+rVV10": -1.03, "optB88-vdW": -1.14, "RPBE": -1.06}, {"member": "NiAl(110)", "rev-vdW-DF2": -0.18, "r²SCAN+rVV10": -0.22, "optB88-vdW": -0.25, "RPBE": -0.17}, {"member": "Ni₂Al₃(10-11)", "rev-vdW-DF2": -1.4, "r²SCAN+rVV10": -1.47, "optB88-vdW": -1.45, "RPBE": -1.37}], "agreement": {"margin": 0.05, "all methods but RPBE": {"on_each_member's_sign": {"agree": 3, "disagree": 0}, "on_each_pair's_order": {"agree": 3, "disagree": 0}}, "all methods": {"on_each_member's_sign": {"agree": 3, "disagree": 0}, "on_each_pair's_order": {"agree": 3, "disagree": 0}}, "r²SCAN+rVV10 against rev-vdW-DF2": {"on_each_member's_sign": {"agree": 3, "disagree": 0}, "on_each_pair's_order": {"agree": 3, "disagree": 0}, "mean_difference": -0.0333, "mean_absolute_difference_as_percent_of_the_mean_size": 4.6, "mean_absolute_difference_in_changes_between_members_as_percent_of_their_mean_size": 6.6}, "optB88-vdW against rev-vdW-DF2": {"on_each_member's_sign": {"agree": 3, "disagree": 0}, "on_each_pair's_order": {"agree": 3, "disagree": 0}, "mean_difference": -0.0733, "mean_absolute_difference_as_percent_of_the_mean_size": 8.4, "mean_absolute_difference_in_changes_between_members_as_percent_of_their_mean_size": 4.1}, "RPBE against rev-vdW-DF2": {"on_each_member's_sign": {"agree": 3, "disagree": 0}, "on_each_pair's_order": {"agree": 3, "disagree": 0}, "mean_difference": 0.00667, "mean_absolute_difference_as_percent_of_the_mean_size": 2.3, "mean_absolute_difference_in_changes_between_members_as_percent_of_their_mean_size": 4.1}}}, {"quantity": "the barrier, as the rise from the reactants to the highest of them, the top and the products, in eV", "methods_and_checks": ["Plane-wave PAW DFT. rev-vdW-DF2 made the structures and vibrations, from starts that learned potentials proposed, and r²SCAN+rVV10, optB88-vdW and RPBE are single points on those structures. optB88-vdW is close kin to rev-vdW-DF2, so their agreement shows little, and RPBE has no dispersion, so it binds large fragments too weakly. A star marks what is adsorbed. Each fragment is alone in its cell on a clean face, where a film that grows is crowded and rough. Energies are electronic, with no zero-point energy unless they say so. Against 15 barriers of small molecules on Ru, Rh, Ir and NiAl, derived from measurements (three are those of functionals that match molecular beams, one of them RPBE), the mean absolute error was 0.41 eV (46% of the mean size) in rev-vdW-DF2, 0.50 (55%) in r²SCAN+rVV10, 0.35 (39%) in optB88-vdW and 0.16 (18%) in RPBE. On average rev-vdW-DF2 put the 7 from the gas 0.56 eV (77%) too low, the 5 splittings on the surface 0.29 eV (31%) too low and the 3 recombinations 0.28 eV (22%) too high. In rev-vdW-DF2, 29 differences between them of over 0.2 eV (0.87 on average) were 58% off, and 86% had the right sign. So rev-vdW-DF2 missed our pass mark (0.2 eV and 25%, with differences under 50% off and 85% right in sign). RPBE met it. Trends between faces are barely tested. No measured case had a halogen, a precursor or a large ligand, or was on Mo or a silicide."], "members": [{"member": "NiAl(100)", "rev-vdW-DF2": 0.75, "r²SCAN+rVV10": 0.82, "optB88-vdW": 0.69, "RPBE": 0.8}, {"member": "NiAl(110)", "rev-vdW-DF2": 0.59, "r²SCAN+rVV10": 0.58, "optB88-vdW": 0.53, "RPBE": 0.55}, {"member": "Ni₂Al₃(10-11)", "rev-vdW-DF2": 0.95, "r²SCAN+rVV10": 0.94, "optB88-vdW": 0.91, "RPBE": 1.12}], "agreement": {"margin": 0.05, "all methods but RPBE": {"on_each_member's_sign": {"agree": 3, "disagree": 0}, "on_each_pair's_order": {"agree": 3, "disagree": 0}}, "all methods": {"on_each_member's_sign": {"agree": 3, "disagree": 0}, "on_each_pair's_order": {"agree": 3, "disagree": 0}}, "r²SCAN+rVV10 against rev-vdW-DF2": {"on_each_member's_sign": {"agree": 3, "disagree": 0}, "on_each_pair's_order": {"agree": 3, "disagree": 0}, "mean_difference": 0.0167, "mean_absolute_difference_as_percent_of_the_mean_size": 3.9, "mean_absolute_difference_in_changes_between_members_as_percent_of_their_mean_size": 22.2}, "optB88-vdW against rev-vdW-DF2": {"on_each_member's_sign": {"agree": 3, "disagree": 0}, "on_each_pair's_order": {"agree": 3, "disagree": 0}, "mean_difference": -0.0533, "mean_absolute_difference_as_percent_of_the_mean_size": 7.0, "mean_absolute_difference_in_changes_between_members_as_percent_of_their_mean_size": 5.6}, "RPBE against rev-vdW-DF2": {"on_each_member's_sign": {"agree": 3, "disagree": 0}, "on_each_pair's_order": {"agree": 3, "disagree": 0}, "mean_difference": 0.06, "mean_absolute_difference_as_percent_of_the_mean_size": 11.4, "mean_absolute_difference_in_changes_between_members_as_percent_of_their_mean_size": 58.3}}}]}